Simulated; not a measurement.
{"formula": "Ba2AuIn2", "space_group": "C2/m", "property": "optical response and colour of a metal", "method": {"name": "r²SCAN", "program": "dft", "known_error": "In our tests on 21 metals, its reflectance near 633 nm missed the measured one by 4 percentage points in the median, but by 19 to 28 in copper, TiN and AuAl₂, and in an earlier test by 38 in VN."}, "notes": ["The spectrum is that of independent particles, without local fields or spin–orbit coupling. The free electrons' damping isn't calculated, but taken as 0.1 eV. The transitions between bands are smeared by 0.1 eV, and their lifetimes, which would smooth peaks and dips, are left out.", "A reflectance is a flat surface's at normal incidence, and the colour is that of its mirror reflection in daylight. They and ε are means over polarisations. The film is free-standing and has that mean ε, and the sunlight is AM1.5G. The sphere is far smaller than the wavelength, and a value for a range is a mean over photon energy. The dip is the lowest clear local minimum from 390 to 750 nm, and its place is only rough.", "r²SCAN puts the filled d bands of Au too high, so any transitions from them begin too low, in a true metal by some tenths of an eV.", "The lowest plasmon is taken as the first energy at which ε₁ rises through zero with an ε₂ under 2, or under 5 if that zero is sharp. The strongest peak of energy loss can lie far higher. Over 8 eV ε₁ often grazes zero, so the plasmon can be many eV wide, and another zero could have counted. Its energy hasn't been tested against measurement."], "structure": {"cell": {"a": 12.747, "b": 4.628, "c": 12.591, "beta": 112.73}, "sites": [["Ba", "4i", 0.0163, 0, 0.1615], ["Ba", "4i", 0.1891, 0, 0.6189], ["Au", "4i", 0.3201, 0, 0.1795], ["In", "4i", 0.3025, 0, 0.943], ["In", "4i", 0.4749, 0, 0.6122]], "relaxed_in": "r²SCAN", "starting_structure": "a calculated one from the Alexandria database"}, "values": {"unscreened_plasma_energy_of_free_electrons_eV": 2.89, "least_unscreened_plasma_energy_over_polarisations_eV": 1.86, "polarisation_of_plasmon_and_onset": "in the direction in which the crystal conducts best", "lowest_plasmon_eV": 9.28, "interband_onset_eV": null, "reflectance_percent": {"450 nm": 45, "550 nm": 42, "633 nm": 45, "650 nm": 47}, "permittivity_at_633_nm": {"ε1": -0.56, "ε2": 11}, "dip_in_reflectance": {"wavelength_nm": 560, "reflectance_percent": 42}, "interband_ε2": {"0.5 eV": 51, "0.75 eV": 27, "1 eV": 20, "1.25 eV": 18, "1.5 eV": 16, "2 eV": 11, "3 eV": 10, "5 eV": 4.3}, "plasmonic_quality_−ε1/ε2_at_633_nm": 0.05, "colour_CIELAB": {"L*": 71, "a*": 2, "b*": -1, "C*": 2}, "sunlight_absorbed_by_an_opaque_piece_percent": 47, "daylight_through_a_10_nm_film_percent": 38, "width_of_hyperbolic_range_eV": 0.0, "absorption_of_a_small_sphere_in_water_um2_per_um3": {"400 to 700 nm": 22, "700 to 1350 nm": 8.0}, "mean_interband_ε2_from_800_to_2500_nm": 24}, "ground_state": {"method": "r²SCAN", "program": "dft", "energy_above_hull_meV_per_atom": 86, "magnetic_order": "none"}, "notes_on_the_results": {"notes": ["The free electrons' plasma energy is 2.89 eV (3.7 along b, 2.8 at 53° from c and 1.9 at 30° from a). The plasmon is given for light polarised in the direction in which the crystal conducts best. That polarisation's ε₁ first rises through zero at 2.14 eV, but with an ε₂ of 8.1 that is too damped to count as a plasmon. The lowest zero that is sharp, or has little loss, is the plasmon at 9.28 eV.", "For light polarised in the direction in which the crystal conducts best, the ε₂ of the transitions between bands is already over 1 at 0.3 eV, the lowest energy that is looked at, so no onset is given. A clear window, in which it stays under 1 just above the plasmon, is looked for only where the plasmon lies under 5 eV.", "At 633 nm, by axis, ε is −2.2 + 7.3i along b, −1.3 + 13i at 4° from a and 1.8 + 12i nearly perpendicular to the ab plane. Depending on the polarisation, the reflectance runs from 43 to 48%, a contrast of 5 points.", "The absorption of a small sphere of it in water has no strong, clear peak between 0.5 and 5 eV, but rises to 106 μm² per μm³ by 5 eV. The sphere's plasmon needs ε₁ near −3.5 and a small ε₂.", "From 0.85 eV to 3.15 eV, ε₁ is negative for one polarisation and positive for another, and that is the widest of several such stretches. But to count as hyperbolic it has to be larger in size than ε₂ in both, and no such range is 0.05 eV wide. Within that stretch it comes nearest at 1.12 eV, where ε is −15 + 19i along b and 7.2 + 20i at 34° from a."]}, "run_times": {"this_property": ["r²SCAN single point with independent-particle optics (10 atoms, 180 k-points, 178 bands, k·p interpolation between the k-points): 68 s on 16 vCPUs (AMD EPYC)."]}}